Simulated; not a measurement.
{"title": "On fluorinated α-Al₂O₃(0001), with 10.2 F per nm², BCl₃ hands one Cl to one Al atom, and leaves with one of the surface's halogen atoms", "sort": "barrier of a ligand exchange", "process": "A model of a step in thermal atomic layer etching. Materials and reagents are varied systematically, so this pair needn't be a known or workable etch.", "equation": "F* + BCl₃ → Cl* + BFCl₂", "notation": "A star marks what is bound to the surface. Each gas is the one written molecule, though some would condense or form dimers, as those of Al and Ga do strongly.", "surface": "fluorinated α-Al₂O₃(0001), with 10.2 F per nm². The reacting atom is one of the top Al atoms, chosen for its bonds to F. It starts with 2 O and 2 F as neighbours, of which 1 F is terminal. Only paths that hand the ligand to that atom were searched.", "series": [{"series": "On fluorides and fluorinated surfaces, BCl₃ hands one Cl to a metal atom, and leaves with one of the surface's halogen atoms", "what_changes": "the surface", "here": "fluorinated α-Al₂O₃(0001), with 10.2 F per nm²"}, {"series": "On surfaces of Al₂O₃ that end in a halide, BCl₃ hands one Cl to a metal atom, and leaves with one of the surface's halogen atoms", "what_changes": "the face or the site", "here": "fluorinated α-Al₂O₃(0001), with 10.2 F per nm²"}, {"series": "On fluorinated α-Al₂O₃(0001), with 10.2 F per nm², a reagent hands one Cl to one Al atom, and leaves with one of the surface's halogen atoms", "what_changes": "the reagent", "here": "BCl₃"}, {"series": "On fluorinated α-Al₂O₃(0001), with 10.2 F per nm², MCl₃ hands one Cl to one Al atom, and leaves with one of the surface's halogen atoms", "what_changes": "the central atom M", "here": "B"}, {"series": "On fluorinated α-Al₂O₃(0001), with 10.2 F per nm², a compound of B hands one Cl to one Al atom, and leaves with one of the surface's halogen atoms", "what_changes": "the ligands that stay", "here": "BCl₃"}, {"series": "On fluorinated α-Al₂O₃(0001), with 10.2 F per nm², BCl₃ hands one Cl after another to one Al atom", "what_changes": "the number that the atom has already", "here": 0}, {"series": "On fluorinated α-Al₂O₃(0001), with 10.2 F per nm², BL₃ hands one L to one Al atom, and leaves with one of the surface's halogen atoms", "what_changes": "the ligand L", "here": "Cl"}], "method": {"slab": "The slab was cut from the bulk crystal, with 4 Al–O₃–Al layers, of which the lowest is held. Some of the top layer's O were each exchanged for two F, at places that were sought with the learned potential PET-MAD and ranked in r²SCAN+rVV10. Its back has the same ending, which is held too. For this record DFT relaxed all but the 42 held atoms of the slab's 154 (Al₅₆O₇₀F₂₈), in a periodic cell of 12.58 by 12.58 Å at 120° (1.37 nm²) that is 27.5 Å high.", "dft": "Plane-wave PAW DFT, with a cutoff of 570 eV (around which the plane waves fade out), the Γ point alone, Gaussian smearing of 0.02 eV and a dipole correction. Each gas is one molecule in a box, at the same cutoff. Structures were converged on r²SCAN+rVV10's own forces, to 0.03 eV/Å unless a doubt says otherwise, by our optimiser, in which a learned potential only chooses the next point. Each energy is then a single point with a search for lower electronic states, magnetic ones included. The values in HSE06-D3(BJ), rev-vdW-DF2, RPBE and ωB97M-V are such single points on r²SCAN+rVV10's structures, and not those methods' own minima or saddles. RPBE has no dispersion term, so can put a state that dispersion binds, as it does a large adsorbed molecule, far too high.", "search": "Paths were searched with the potential PET-MAD (PET-MAD-S 1.6, learned from r²SCAN without spin), with D3(BJ) added. From 45 choices of reacting atoms it relaxed 336 poses with the bonds half made, tried to climb from 55 of them to saddles, and drove the bonds from 30 other starts, and found 49 paths, repeats included. The choices were of these sorts: B goes to a terminal F of the same Al atom; B goes to a terminal F that isn't bonded to that Al atom; B goes to a bridging F of the same Al atom; B goes to a bridging F that isn't bonded to that Al atom. 3 of the lowest paths were then tried in the DFT run that was kept. The record gives one that runs downhill from the gas if there is one, and otherwise the lowest, preferring those without side reactions. Each saddle has a negative curvature in DFT, and was followed down on both sides. A lower path, or another reaction altogether, may exist. Where a path's products lie above its saddle, it was ranked mostly by their energy in the potential. The chosen path began with the reagent's centre already on the anion, so DFT also sought the way there, by drawing that bond apart. The potential also searched for deeper bound states, from about 30 starts in which the ligand had already passed.", "zero_point_terms": "They are harmonic, from the vibrations of 9 atoms at and around the reacting bonds, with all the others held.", "warnings": "The optimiser's points go through the program's interface for dynamics, which can warn of a trajectory's energy whenever the search jumps to an unrelated structure. A real change of electronic state at a given structure shows against its single point, and is then listed as a doubt."}, "known_errors": ["This sort missed our check against the temperatures at which chlorosilanes begin to exchange Cl for F on fluoride powders, which tests only an order. Over 14 cases, the path's highest point over the free reagent in r²SCAN+rVV10 put 16 of 22 like pairs (73%) in the measured order, where the mark was 75% and chance gives 50%. No other reagent or sort of surface was tested. Si(CH₃)₄, which doesn't react, lay above SiCl₄ on 5 of the 5 fluorides that have both values, where the mark was 5 of 6. No single step's measured barrier was found.", "A search with twice the effort and another seed led DFT to a highest saddle or a product over 0.1 eV lower in 8 of 28 repeated cases (by up to 1.19 eV), and to another sort of outcome in 3. On bare oxides alone, it found a lower one in 4 of 7. A finer k-mesh changed 14 cases' energies by 0.003 eV on average (0.4% of their mean size), and by at most 0.01.", "Molecules and crystals passed our check of the changes between like cases, against measured or tabulated enthalpies, which include the vibrations that these energies lack. r²SCAN+rVV10's mean errors, with their shares of the enthalpies' mean size, were 0.17 eV (5%) for 19 sublimations of halides, 0.10 eV (9%) for 13 gaseous dimers and adducts, 0.31 eV (33%) for 9 gas reactions that each exchange two to four F for Cl (half of it from InF₃ alone) and 0.33 eV (35%) for 4 reactions that form gaseous acetylacetonates. In the first two groups its values mostly lie above the enthalpies. On r²SCAN+rVV10's structures the four shares were 4, 8, 50 and 52% in HSE06-D3(BJ); 11, 10, 39 and 46% in rev-vdW-DF2; 43, 42, 41 and 53% in RPBE; 4, 5, 35 and 24% in ωB97M-V.", "Energies are electronic ones, extrapolated to no smearing, with no zero-point, thermal or entropy terms and no spin–orbit coupling. They hold for this slab and coverage, and the slab's size wasn't varied for this case."], "doubts": ["Some of these results are doubtful; see the notes after them."], "reacting_bonds": {"site_and_mechanism": "B goes to a terminal F of the same Al atom", "bonds_to_form": ["Cl157–Al144", "B155–F153"], "bonds_to_break": ["B155–Cl157"], "bonds_free_to_break_or_stay": ["F153–Al144"]}, "outcome": "One saddle was found on the path. This path's largest rise is from the path's end to the products apart. Off this path, a larger rise is the leaving molecule's desorption (with any later settling of the surface), after the exchange, from the most strongly bound state that a separate search found.", "values": [{"quantity": "barrier", "definition": "The energy of the saddle less that of the path's start.", "eV": {"r²SCAN+rVV10": 0.07, "HSE06-D3(BJ)": 0.08, "rev-vdW-DF2": 0.06, "RPBE": 0.05, "ωB97M-V": 0.07}, "agreement": "The slab's 4 methods with dispersion span 0.02 eV.", "zero_point_term_to_add_eV": {"r²SCAN+rVV10": -0.01}}, {"quantity": "saddle's energy from the gas", "definition": "The energy of the saddle less that of the reactants apart. It's negative where the saddle lies below the gas's level.", "eV": {"r²SCAN+rVV10": -0.43, "HSE06-D3(BJ)": -0.43, "rev-vdW-DF2": -0.26, "RPBE": 0.53, "ωB97M-V": -0.45}, "agreement": "The slab's 4 methods with dispersion agree on the sign, and span 0.19 eV, or 44% of r²SCAN+rVV10's value. RPBE, without dispersion, has the opposite sign to r²SCAN+rVV10.", "zero_point_term_to_add_eV": {"r²SCAN+rVV10": 0.01}}, {"quantity": "reverse barrier", "definition": "The energy of the saddle less that of the path's end.", "eV": {"r²SCAN+rVV10": 0.33, "HSE06-D3(BJ)": 0.32, "rev-vdW-DF2": 0.29, "RPBE": 0.33, "ωB97M-V": 0.36}, "agreement": "The slab's 4 methods with dispersion span 0.07 eV, or 21% of r²SCAN+rVV10's value.", "zero_point_term_to_add_eV": {"r²SCAN+rVV10": -0.02}}, {"quantity": "largest rise", "definition": "Each method's own largest rise from one state to a later one, between the reactants and the products, among the path's states that it calculated. In r²SCAN+rVV10 it's from the path's end to the products apart.", "eV": {"r²SCAN+rVV10": 0.36, "HSE06-D3(BJ)": 0.29, "rev-vdW-DF2": 0.19, "RPBE": 0.53, "ωB97M-V": 0.36}, "agreement": "The slab's 4 methods with dispersion span 0.17 eV, or 47% of r²SCAN+rVV10's value.", "zero_point_term_to_add_eV": {"r²SCAN+rVV10": -0.02}}, {"quantity": "adsorption energy", "definition": "The energy of the path's start less that of the reactants apart. It's negative where the gas binds. That state is a chemically bound adduct, with B155–F153 formed. Only places near the reacting sites were searched.", "eV": {"r²SCAN+rVV10": -0.51, "HSE06-D3(BJ)": -0.51, "rev-vdW-DF2": -0.32, "RPBE": 0.49, "ωB97M-V": -0.52}, "agreement": "The slab's 4 methods with dispersion agree on the sign, and span 0.20 eV, or 39% of r²SCAN+rVV10's value. RPBE, without dispersion, has the opposite sign to r²SCAN+rVV10.", "zero_point_term_to_add_eV": {"r²SCAN+rVV10": 0.02}}, {"quantity": "reaction energy", "definition": "The energy of the products apart less that of the reactants apart. It's negative where the step releases energy. The surface after was relaxed from this path's end, and may not be in its lowest form.", "eV": {"r²SCAN+rVV10": -0.4, "HSE06-D3(BJ)": -0.46, "rev-vdW-DF2": -0.35, "RPBE": -0.29, "ωB97M-V": -0.44}, "agreement": "The slab's 4 methods with dispersion agree on the sign, and span 0.11 eV, or 28% of r²SCAN+rVV10's value. RPBE, without dispersion, has the same sign as r²SCAN+rVV10.", "zero_point_term_to_add_eV": {"r²SCAN+rVV10": 0.01}}, {"quantity": "reaction energy before anything leaves", "definition": "The energy of the path's end less that of the reactants apart.", "eV": {"r²SCAN+rVV10": -0.77, "HSE06-D3(BJ)": -0.75, "rev-vdW-DF2": -0.54, "RPBE": 0.21, "ωB97M-V": -0.81}, "agreement": "The slab's 4 methods with dispersion agree on the sign, and span 0.27 eV, or 35% of r²SCAN+rVV10's value. RPBE, without dispersion, has the opposite sign to r²SCAN+rVV10.", "zero_point_term_to_add_eV": {"r²SCAN+rVV10": 0.03}}, {"quantity": "desorption energy of what leaves", "definition": "The energy of the products apart less that of the path's end. It includes the surface's relaxation afterwards, and no barrier to it was searched for.", "eV": {"r²SCAN+rVV10": 0.36, "HSE06-D3(BJ)": 0.29, "rev-vdW-DF2": 0.19, "RPBE": -0.49, "ωB97M-V": 0.36}, "agreement": "The slab's 4 methods with dispersion agree on the sign, and span 0.17 eV, or 47% of r²SCAN+rVV10's value. RPBE, without dispersion, has the opposite sign to r²SCAN+rVV10.", "zero_point_term_to_add_eV": {"r²SCAN+rVV10": -0.02}}, {"quantity": "energy of the deepest bound state that a separate search found", "definition": "From the reactants apart. The potential proposed it, and DFT relaxed it. The way into it wasn't calculated. In it the exchange is done, and the molecule that is to leave is still adsorbed. It has the bonds Al144–Cl158 2.07, Al147–F153 2.04, F153–B155 1.39, B155–Cl156 1.71 and B155–Cl157 1.71 Å.", "eV": {"r²SCAN+rVV10": -0.93, "HSE06-D3(BJ)": -0.88, "rev-vdW-DF2": -0.69, "RPBE": 0.08, "ωB97M-V": -0.95}, "agreement": "The slab's 4 methods with dispersion agree on the sign, and span 0.26 eV, or 28% of r²SCAN+rVV10's value. RPBE, without dispersion, has the opposite sign to r²SCAN+rVV10."}, {"quantity": "rise from that state", "definition": "The energy of the leaving gas and the surface after the step, less that state's. It is the leaving molecule's desorption (with any later settling of the surface), after the exchange, from the most strongly bound state that a separate search found. It matters only if the molecule reaches that state. The other values count from the path's own states.", "eV": {"r²SCAN+rVV10": 0.52, "HSE06-D3(BJ)": 0.42, "rev-vdW-DF2": 0.34, "RPBE": -0.36, "ωB97M-V": 0.51}, "agreement": "The slab's 4 methods with dispersion span 0.18 eV, or 35% of r²SCAN+rVV10's value. RPBE, without dispersion, has the opposite sign to r²SCAN+rVV10."}], "rate_constants": {"about": "log₁₀ of rates in s⁻¹ over one saddle at one site, by harmonic transition-state theory. Each takes its method's energies, and r²SCAN+rVV10's quantum vibrations of the atoms that the zero-point terms cover, with those under 50 cm⁻¹ raised to that. The spread is that of the methods with dispersion. It isn't the whole error, since tunnelling, other paths, anharmonic motion and the other atoms' entropy are left out. None is given where a barrier is too low for the theory, or from a molecule that the method binds by under 3kT. They haven't been checked against measurements, and aren't rates of growth or etching.", "tables": [{"of": "From the gas over the saddle. It's for a free site and an ideal gas at 1 Torr, and holds while adsorbed molecules mostly desorb again. None is given where they would mostly fill the site.", "rates": [{"celsius": 150, "log10_per_second": {"r²SCAN+rVV10": null, "HSE06-D3(BJ)": null, "rev-vdW-DF2": 3.4, "RPBE": -6.0, "ωB97M-V": null}}, {"celsius": 250, "log10_per_second": {"r²SCAN+rVV10": null, "HSE06-D3(BJ)": 4.6, "rev-vdW-DF2": 3.0, "RPBE": -4.6, "ωB97M-V": null}}, {"celsius": 350, "log10_per_second": {"r²SCAN+rVV10": 4.2, "HSE06-D3(BJ)": 4.1, "rev-vdW-DF2": 2.8, "RPBE": -3.6, "ωB97M-V": 4.3}, "spread_in_decades": 1.5}]}, {"of": "From the path's start over the saddle. The molecule can desorb instead, so this doesn't rank gases by how readily they react. Another stretch of the step rises by more than this barrier, so the whole step can be slower.", "rates": [{"celsius": 150, "log10_per_second": {"r²SCAN+rVV10": null, "HSE06-D3(BJ)": 11.9, "rev-vdW-DF2": null, "RPBE": null, "ωB97M-V": 12.0}}, {"celsius": 250, "log10_per_second": {"r²SCAN+rVV10": null, "HSE06-D3(BJ)": 12.1, "rev-vdW-DF2": null, "RPBE": null, "ωB97M-V": null}}]}, {"of": "Backwards from the path's end over the saddle. The molecule can desorb instead, so this doesn't rank gases by how readily they react.", "rates": [{"celsius": 150, "log10_per_second": {"r²SCAN+rVV10": 8.3, "HSE06-D3(BJ)": 8.4, "rev-vdW-DF2": 8.9, "RPBE": null, "ωB97M-V": 8.0}, "spread_in_decades": 0.9}, {"celsius": 250, "log10_per_second": {"r²SCAN+rVV10": 9.0, "HSE06-D3(BJ)": 9.1, "rev-vdW-DF2": 9.5, "RPBE": null, "ωB97M-V": 8.7}, "spread_in_decades": 0.8}, {"celsius": 350, "log10_per_second": {"r²SCAN+rVV10": 9.5, "HSE06-D3(BJ)": 9.6, "rev-vdW-DF2": 9.9, "RPBE": null, "ωB97M-V": 9.3}, "spread_in_decades": 0.6}]}]}, "notes": ["The bond B155–F153 is already made at the path's start, so the reagent is chemically bound there. Any barrier on the way into that adduct is unknown."], "states": {"about": "All of these are r²SCAN+rVV10's, unless a key names another method. An atom's number is its place in the cell, and a bonded neighbour is any atom within about 1.3 times the sum of the covalent radii, which at a saddle can be a mere contact. Energies count from the surface before the step, with any arriving gas far away. An imaginary wavenumber is from DFT's curvature along a direction that the optimiser's model gave, so its size is a lower limit. Stiff vibrations are the harmonic ones above 1300 cm⁻¹, of the atoms around the reacting bonds alone. A slab's gap and edges are those of the whole thin slab at its k-points, surface states and underside included, so they aren't the material's own. Where a molecule has no bound empty level, its LUMO is a state of its box. The dipole is the whole cell's, and is positive where its positive end is on top.", "in_order": [{"state": "the surface before the step", "is": "a minimum", "lengths_Å": {"F153–Al144": 1.63}, "bonded_neighbours_Å": {"Al144": "F153 1.63, F137 1.87, O130 1.75, O125 1.75", "F153": "Al144 1.63"}, "bader_charges_e": {"Al144": 2.6, "F153": -0.86}, "gap_eV": {"r²SCAN+rVV10": 6.53, "HSE06-D3(BJ)": 7.62}, "band_edges_from_the_vacuum_eV": {"r²SCAN+rVV10": {"highest_filled": -10.26, "lowest_empty": -3.73}, "HSE06-D3(BJ)": {"highest_filled": -11.18, "lowest_empty": -3.56}}, "dipole_e_Å": -0.01}, {"state": "the arriving gas", "is": "a molecule of BCl₃", "lengths_Å": {"B155–Cl157": 1.74}, "bonded_neighbours_Å": {"B155": "Cl156 1.74, Cl157 1.74, Cl158 1.74", "Cl157": "B155 1.74"}, "bader_charges_e": {"B155": 2.12, "Cl157": -0.71}, "homo_lumo_gap_eV": {"r²SCAN+rVV10": 5.6, "HSE06-D3(BJ)": 6.52}}, {"state": "the path's start", "is": "a minimum", "energy_eV": -0.51, "lengths_Å": {"Cl157–Al144": 2.3, "B155–F153": 1.56, "B155–Cl157": 2.0, "F153–Al144": 1.8}, "bonded_neighbours_Å": {"Al144": "O125 1.75, O130 1.75, F153 1.80, F137 2.03, Cl157 2.30", "F153": "B155 1.56, Al144 1.80", "B155": "F153 1.56, Cl158 1.75, Cl156 1.76, Cl157 2.00", "Cl157": "B155 2.00, Al144 2.30"}, "bader_charges_e": {"Al144": 2.59, "F153": -0.88, "B155": 2.16, "Cl157": -0.71, "sum over the atoms from the gas": 0.04}, "gap_eV": {"r²SCAN+rVV10": 5.3, "HSE06-D3(BJ)": 6.14}, "dipole_e_Å": 0.28}, {"state": "the saddle", "is": "a saddle", "energy_eV": -0.43, "lengths_Å": {"Cl157–Al144": 2.17, "B155–F153": 1.43, "B155–Cl157": 2.45, "F153–Al144": 1.95}, "angles_deg": {"B155–Cl157–Al144": 77, "F153–Al144–Cl157": 81, "Cl157–B155–F153": 83, "Al144–F153–B155": 117}, "imaginary_wavenumber_per_cm": 98, "bonded_neighbours_Å": {"Al144": "O125 1.76, O130 1.77, F153 1.95, F137 2.00, Cl157 2.17", "F153": "B155 1.43, Al144 1.95", "B155": "F153 1.43, Cl158 1.73, Cl156 1.73", "Cl157": "Al144 2.17"}, "bader_charges_e": {"Al144": 2.58, "F153": -0.9, "B155": 2.21, "Cl157": -0.73}, "gap_eV": {"r²SCAN+rVV10": 5.72, "HSE06-D3(BJ)": 6.56}, "dipole_e_Å": 0.43}, {"state": "the path's end", "is": "a minimum", "energy_eV": -0.77, "lengths_Å": {"Cl157–Al144": 2.07, "B155–F153": 1.32, "B155–Cl157": 3.36, "F153–Al144": 3.62}, "bonded_neighbours_Å": {"Al144": "O130 1.75, O125 1.76, F137 1.87, Cl157 2.07", "F153": "B155 1.32", "B155": "F153 1.32, Cl158 1.72, Cl156 1.76", "Cl157": "Al144 2.07"}, "bader_charges_e": {"Al144": 2.56, "F153": -0.86, "B155": 2.27, "Cl157": -0.8}, "gap_eV": {"r²SCAN+rVV10": 5.51, "HSE06-D3(BJ)": 6.39}, "dipole_e_Å": 0.31}, {"state": "the surface after the step", "is": "a minimum", "lengths_Å": {"Cl157–Al144": 2.06}, "bonded_neighbours_Å": {"Al144": "O130 1.75, O125 1.76, F137 1.88, Cl157 2.06", "Cl157": "Al144 2.06"}, "bader_charges_e": {"Al144": 2.56, "Cl157": -0.81}, "gap_eV": {"r²SCAN+rVV10": 5.87, "HSE06-D3(BJ)": 6.73}, "band_edges_from_the_vacuum_eV": {"r²SCAN+rVV10": {"highest_filled": -9.49, "lowest_empty": -3.61}, "HSE06-D3(BJ)": {"highest_filled": -10.17, "lowest_empty": -3.43}}, "dipole_e_Å": 0.08}, {"state": "the leaving gas", "is": "a molecule of BCl₂F", "lengths_Å": {"B155–F153": 1.31}, "stiff_vibrations_per_cm": [1322], "bonded_neighbours_Å": {"F153": "B155 1.31", "B155": "F153 1.31, Cl158 1.74, Cl156 1.74"}, "bader_charges_e": {"F153": -0.84, "B155": 2.27}, "homo_lumo_gap_eV": {"r²SCAN+rVV10": 6.59, "HSE06-D3(BJ)": 7.53}}]}, "structures": {"about": "Positions in Å of the reacting groups and the atoms that hold them, with the vacuum along +z. The minima and saddles are r²SCAN+rVV10's. The slab is periodic in its plane, so two bonded atoms may be printed a cell apart.", "the path's start": "O125 6.86 0.43 14.75; O130 4.07 -0.02 14.77; F137 5.06 2.55 14.71; Al144 5.38 0.77 15.62; F153 5.34 1.95 16.98; B155 5.84 1.23 18.27; Cl156 7.56 1.59 18.44; Cl157 5.59 -0.58 17.47; Cl158 4.72 1.53 19.58", "the saddle": "O125 6.86 0.42 14.75; O130 4.08 0.01 14.73; F137 5.02 2.54 14.76; Al144 5.39 0.78 15.64; F153 5.98 2.16 16.88; B155 6.19 1.77 18.24; Cl156 7.83 1.35 18.61; Cl157 5.20 -0.34 17.49; Cl158 5.04 2.40 19.36", "the path's end": "O125 6.84 0.43 14.76; O130 4.06 -0.04 14.73; F137 5.04 2.56 14.83; Al144 5.33 0.84 15.55; F153 6.54 3.68 17.44; B155 7.36 3.21 18.36; Cl156 8.41 1.86 17.94; Cl157 5.04 0.90 17.59; Cl158 7.33 3.86 19.96", "the deeper bound state": "O125 6.86 0.42 14.73; O130 4.07 -0.04 14.75; F137 5.05 2.54 14.79; Al144 5.36 0.85 15.52; Al147 4.47 5.49 15.61; F153 4.67 3.94 16.91; B155 4.72 4.18 18.28; Cl156 3.25 4.01 19.14; Cl157 6.27 4.52 18.93; Cl158 5.37 0.98 17.59"}, "notes_on_the_results": {"doubts": ["Another proposed path, which might be lower, came to nothing in DFT. The path has a hump, at which no saddle was found.", "The scan of the way into the adduct rose to about the highest given state's energy or above, and the way in from beyond its end wasn't calculated. So a higher saddle further out isn't ruled out."]}, "run_times": ["search for a molecule's low forms with the learned potential OrbMol-v2, 2 runs (4 atoms): 10 to 11 s each on 8 vCPUs (AMD EPYC).", "search for the step's paths with the learned potential PET-MAD and D3(BJ), 2 runs (158 atoms): 8,232 to 11,602 s each on 16 vCPUs (AMD EPYC, Intel Xeon).", "r²SCAN+rVV10 relaxation, with the learned potential PET-MAD choosing the steps, 14 runs (154 to 158 atoms): 117 to 509 s each on 16 vCPUs (AMD EPYC, Intel Xeon).", "r²SCAN+rVV10 single point, with a search for lower electronic states, 16 runs (154 to 158 atoms): 55 to 185 s each on 16 vCPUs (AMD EPYC, AMD EPYC 9755, Intel Xeon).", "r²SCAN+rVV10 relaxation of a molecule in the DFT code, with the learned potential PET-MAD choosing the steps, 4 runs (4 atoms): 17 to 41 s each on 8 vCPUs (AMD EPYC, Intel Xeon).", "r²SCAN+rVV10 single point of a molecule in the DFT code, with a search for lower electronic states, 6 runs (4 atoms): 17 to 73 s each on 8 vCPUs (AMD EPYC, Intel Xeon).", "r²SCAN+rVV10 search for saddles and their ends in the DFT code, with the learned potential PET-MAD choosing the steps, 3 runs (158 atoms): 967 to 15,805 s each on 16 vCPUs (Intel Xeon).", "search for the lowest product with the learned potential PET-MAD and D3(BJ) (158 atoms): 569 s on 16 vCPUs (AMD EPYC).", "rev-vdW-DF2 single point of a molecule in the DFT code, with a search for lower electronic states, 5 runs (4 atoms): 12 to 37 s each on 8 vCPUs (AMD EPYC, AMD EPYC 9755).", "RPBE single point of a molecule in the DFT code, with a search for lower electronic states, 5 runs (4 atoms): 7 to 29 s each on 8 vCPUs (AMD EPYC, AMD EPYC 9755, Intel Xeon).", "HSE06-D3(BJ) single point of a molecule in the DFT code, with a search for lower electronic states, 5 runs (4 atoms): 13 to 55 s each on 8 vCPUs (AMD EPYC, AMD EPYC 9755, Intel Xeon).", "ωB97M-V single point of a molecule in the DFT code, with a search for lower electronic states, 5 runs (4 atoms): 33 to 134 s each on 8 vCPUs (AMD EPYC, AMD EPYC 9755, Intel Xeon).", "rev-vdW-DF2 single point, with a search for lower electronic states, 6 runs (154 to 158 atoms): 49 to 106 s each on 16 vCPUs (AMD EPYC, Intel Xeon, Intel Xeon 6975P-C).", "RPBE single point, with a search for lower electronic states, 6 runs (154 to 158 atoms): 25 to 51 s each on 16 vCPUs (AMD EPYC, Intel Xeon, Intel Xeon 6975P-C).", "HSE06-D3(BJ) single point, with a search for lower electronic states, 3 runs (154 atoms): 13 to 18 s each on one H200.", "ωB97M-V single point, with a search for lower electronic states, 3 runs (154 atoms): 22 to 31 s each on one H200.", "HSE06-D3(BJ) single point, with a search for lower electronic states, 3 runs (154 to 158 atoms): 15 s each on one H100.", "ωB97M-V single point, with a search for lower electronic states, 3 runs (154 to 158 atoms): 26 to 30 s each on one H100.", "r²SCAN+rVV10 force constants by finite differences in the DFT code, 7 runs (154 to 158 atoms): 257 to 1,528 s each on 16 vCPUs (AMD EPYC, AMD EPYC 9755, Intel Xeon).", "r²SCAN+rVV10 force constants by finite differences in the DFT code, 3 runs (4 atoms): 57 to 192 s each on 8 vCPUs (AMD EPYC, Intel Xeon).", "rev-vdW-DF2 single points on 4 structures in the DFT code, with a search for lower electronic states (158 atoms): 215 s on 16 vCPUs (AMD EPYC).", "RPBE single points on 4 structures in the DFT code, with a search for lower electronic states (158 atoms): 268 s on 16 vCPUs (AMD EPYC 9755).", "HSE06-D3(BJ) single points on 4 structures in the DFT code, with a search for lower electronic states (158 atoms): 55 s on one H100.", "ωB97M-V single points on 4 structures in the DFT code, with a search for lower electronic states (158 atoms): 119 s on one H100.", "search for bound states with the learned potential PET-MAD and D3(BJ) (158 atoms): 514 s on 16 vCPUs (AMD EPYC).", "search for low forms with the learned potential PET-MAD and D3(BJ) (154 atoms): 2,393 s on 16 vCPUs (AMD EPYC).", "r²SCAN+rVV10 relaxation of a molecule in the DFT code, with the learned potential OrbMol-v2 choosing the steps, 2 runs (4 atoms): 14 to 22 s each on 16 vCPUs (AMD EPYC)."]}